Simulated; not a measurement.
{"formula": "CoNi12Ge3", "space_group": "P4/mmm", "property": "orbital make-up of the electronic states", "method": {"name": "r²SCAN, with Löwdin's projections of the states", "program": "our DFT code", "known_error": "In our tests on 61 crystals, our DFT code and VASP agreed within 0.05 eV on a centre and 1 point on a share nine times in ten, but another choice of orbitals often changes a share by 10 to 60% of itself, and typically moves a centre by 0.1 eV, or by 0.3 for an early metal's d and 0.7 for a metal's p."}, "notes": ["Our DFT code projects the states on free atoms' orbitals, made orthogonal by Löwdin's method, and our own script averages over energy, so counts and shares are approximate.", "A shell's centre is the mean energy of the middle 80% of its filled states, over all its element's atoms, and its marks are the means around their 10% and 90% points. Its count includes its share of the bonds, so a formally empty shell has one too.", "Energies are from the Fermi level, and states are counted down to −12 eV, or −17 for Ge 4s and Ge 4p. A shell may have gaps between its marks, so its centre is a mean and needn't be a level. Weight in a distant band can pull a mark far out, and the centre too.", "Densities of states are of both spins, and are converged to about 5%, except beside narrow peaks and in dips. Those at the Fermi level are averaged over about 0.1 eV, so beside a steep edge they take in its tail.", "The rest of the states lies in shells that aren't named, such as most elements' outer s, or in no orbital, as between the atoms. Most metals' empty p shells aren't projected on, so their neighbours' counts and shares take in part of that weight.", "The remaining notes are on the crystal's structure and ground state.", "r²SCAN puts the magnetic metals Cr, Fe and Co too low in energy beside many of their compounds, so one that has been made can seem unstable, most of all where that element is among its competing phases.", "r²SCAN can give a metal moments that are too large, or that the real one lacks, and can choose the wrong order."], "caution": "The crystal's structure or ground state is in some doubt; see the notes after the results.", "values": {"filled_shells": {"Co 3d": {"electrons_per_atom": 7.6, "centre_eV": -3.05, "lower_mark_eV": -5.0, "upper_mark_eV": -0.8}, "Ni 3d": {"electrons_per_atom": 8.9, "centre_eV": -2.16, "lower_mark_eV": -4.2, "upper_mark_eV": -0.8}, "Ge 4s": {"electrons_per_atom": 1.5, "centre_eV": -9.89, "lower_mark_eV": -11.8, "upper_mark_eV": -3.4}, "Ge 4p": {"electrons_per_atom": 3.1, "centre_eV": -5.02, "lower_mark_eV": -7.4, "upper_mark_eV": -2.2}}, "states_at_the_fermi_level_per_eV_per_atom": 0.61, "mean_states_per_eV_per_atom_in_ranges_from_the_fermi_level": {"−1.5 to 0 eV": 1.77, "−0.3 to 0 eV": 0.71, "0 to 0.3 eV": 0.54, "0 to 1.5 eV": 0.55}, "shares_at_the_fermi_level_percent": {"Ni 3d": 86, "Co 3d": 6, "Ge 4p": 3, "Ge 4s": 1, "the rest": 4}, "states_at_the_fermi_level_per_eV_per_atom_of_its_element": {"Co 3d": 0.62, "Ni 3d": 0.7, "Ge 4s": 0.018, "Ge 4p": 0.11}}, "structure": {"cell": {"a": 3.523, "c": 14.105}, "sites": [["Co", "1a", 0, 0, 0], ["Ni", "1c", 0.5, 0.5, 0], ["Ni", "1d", 0.5, 0.5, 0.5], ["Ni", "2h", 0.5, 0.5, 0.2492], ["Ni", "4i", 0, 0.5, 0.1224], ["Ni", "4i", 0, 0.5, 0.3743], ["Ge", "1b", 0, 0, 0.5], ["Ge", "2g", 0, 0, 0.2489]], "relaxed_in": "r²SCAN", "starting_structure": "a calculated one from the Alexandria database"}, "ground_state": {"method": "r²SCAN", "program": "our DFT code", "energy_above_hull_meV_per_atom": 16, "magnetic_order": "ferromagnetic", "kind_of_order_is_decided_in_this_method": false}, "notes_on_the_results": {"notes": ["Within 1.5 eV of the Fermi level the density of states, per eV and atom and averaged over about 0.1 eV, is highest (3.07) at −1.35 eV. It stays above half of that from −1.88 to −0.73 eV, which reaches beyond those 1.5 eV. Within 1.5 eV of the Fermi level it is lowest (0.34) at the upper end of that range.", "The remaining notes are on the crystal's structure and ground state.", "The magnetic order is undecided, since the lowest states are too close to rank with confidence."]}, "run_times": {"this_property": ["Our DFT code, r²SCAN single point with density of states (16 atoms, 300 k-points, 1,805-point k-mesh for the density of states, spin-polarised): 87 s on 16 vCPUs (AMD EPYC)."]}}